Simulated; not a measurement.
{"fragment": "Ti(CH3CH(CH3)OH)(CH3CH(CH3)O)2(NH)", "formula": "TiC9H23NO3", "face": "TiN(100)", "about": "Part of a network of reactions for the thermal atomic layer deposition of TiN on itself. The slab was cut from the crystal at rev-vdW-DF2's lattice (a = 4.230 Å), and is 6.4 Å thick, with its lowest 50% of atoms held and N and Ti outermost. In rev-vdW-DF2 it had the lowest surface energy of 6 endings with the film's own formula, of 6 low-index faces that aren't polar, each in its smallest cell. In rev-vdW-DF2's tests of this slab with Cl, CO and an adatom, a finer k-mesh than the energies' moved an energy of adsorption by up to 0.03 eV (1.4%), a wider cell (where the site was the same) by 0.010 eV (0.5%), and more held layers by 0.12 eV (6.2%), where the percentages are of those energies' mean size. Its low work function can bring the program's warning of density in the vacuum, but 7.5 Å more vacuum moved the energies of NH₃, NH₂ and Br by under 0.001 eV (0.1% of their binding). Vibrations are taken on a rigid slab, so by the reduced mass the stretch of a bond to one of its N, other than H's, can be a quarter or more too low.", "method": "Plane-wave PAW DFT. rev-vdW-DF2 made the structures and vibrations, from starts that learned potentials proposed, and r²SCAN+rVV10, optB88-vdW and RPBE are single points on those structures. optB88-vdW is close kin to rev-vdW-DF2, so their agreement shows little, and RPBE has no dispersion, so it binds large fragments too weakly. A star marks what is adsorbed. Each fragment is alone in its cell on a clean face, where a film that grows is crowded and rough. Energies are electronic, with no zero-point energy unless they say so. The slab is Ti60N60, with its lowest 60 atoms held, in a cell of 1.34 nm² by 25 Å, with a dipole correction. Its k-mesh is 2×2 shifted for structures and 2×2 shifted for energies, which are extrapolated from a Gaussian smearing of 0.2 eV. Each energy had a search for lower electronic states. rev-vdW-DF2's also tested for a magnet, and the other methods have spin only where it found one. Free molecules and solids were relaxed in rev-vdW-DF2 too, in cells and meshes of their own, and each method has one cutoff for them and the slab. Atoms count as bonded within 1.22 times the sum of their covalent radii plus 0.1 Å, and hollows of different stacking aren't told apart. Wavenumbers are with the slab held still, so by the reduced mass the stretch of a bond to one of its atoms is too low, by up to about half where that atom is much the lighter.", "search": "The learned potential PET-MAD relaxed 112 starts, which were made by docking it at random sites. It then tried 96 changes to the lowest. Another learned potential relaxed 144 more starts. DFT relaxed 4 of the proposed structures.", "known_errors": ["Against 9 binding energies of H, O and small molecules on Ru, Rh and Ir, derived from measurements, the mean absolute error was 0.33 eV (29% of the mean size) in rev-vdW-DF2, 0.49 (43%) in r²SCAN+rVV10, 0.33 (29%) in optB88-vdW and 0.29 (25%) in RPBE. In rev-vdW-DF2, all of them were too strong. RPBE's error is mostly that of NH₃ and two alkanes, which it binds too weakly or not at all. In rev-vdW-DF2, 7 differences between them of over 0.2 eV (0.61 on average) were 25% off, and 100% had the right sign. So rev-vdW-DF2 missed our pass mark (0.2 eV and 25%, with differences under 50% off and 85% right in sign). Trends between faces are barely tested. No measured case had a halogen, a precursor or a large ligand, or was on Mo or a compound.", "In all 26 whole reactions that were checked against tabulated enthalpies (of metal halides, carbonyls and RuO₄), all four methods put the way from the gaseous precursor to the film too far uphill, by a mean 1.6 to 1.9 eV a molecule (47% to 57% of the mean size). Their spread doesn't show this error, and how it's shared among the steps is unknown.", "A random 75 early fragments were searched again, about three times as hard and from another seed. In rev-vdW-DF2 that found a state over 0.1 eV lower (3% of a mean formation energy) in 6 of them, by at most 0.8 eV. The larger ones among them had had about 50 to 65 starts on PET-MAD, where later ones have 112."], "first_starts_that_became_something_else_on_PET-MAD": {"Ti(CH3CH(CH3)O)2(NH)* + CH3CH(CH3)OH*": 7, "Ti(CH3CH(CH3)O)3(NH2)*": 4}, "formation_energy_eV": {"reaction": "Ti(solid) + 9 CH4(g) + 3 H2O(g) + NH3(g) → Ti(CH3CH(CH3)OH)(CH3CH(CH3)O)2(NH)* + 11 H2(g)", "rev-vdW-DF2": 0.48, "r²SCAN+rVV10": 0.59, "optB88-vdW": -0.23, "RPBE": 5.32, "range": "5.55 eV, 335% of their mean size (0.82 eV without RPBE)", "signs": "differ"}, "in_rev-vdW-DF2": {"bonded": "Ti to 1 N and 4 Ti; O to 1 Ti (×3); N to 1 Ti", "bonds_to_the_slab_Å": {"Ti1–N(s)": [1.94], "Ti1–Ti(s)": [2.75, 2.92, 3.0, 3.23], "O12–Ti(s)": [2.34], "O24–Ti(s)": [2.17], "O35–Ti(s)": [2.2], "N36–Ti(s)": [2.09]}, "own_bonds_Å": {"C2–C6": 1.52, "C6–C8": 1.52, "Ti1–O12": 2.36, "C6–O12": 1.47, "C14–C18": 1.53, "C18–C20": 1.53, "Ti1–O24": 1.99, "C18–O24": 1.43, "C25–C29": 1.52, "C29–C31": 1.53, "Ti1–O35": 2.06, "C29–O35": 1.43, "Ti1–N36": 1.81}, "bader_charge_e": -0.56, "bader_charges_e": {"Ti1": 1.85, "C2": 0.02, "C6": 0.45, "C8": 0.01, "O12": -1.15, "C14": 0.01, "C18": 0.53, "C20": 0.0, "O24": -1.17, "C25": 0.01, "C29": 0.52, "C31": 0.0, "O35": -1.19, "N36": -1.3}, "work_function_eV": {"clean": 3.18, "with_it": 2.45}, "d_band_centre_of_the_bonded_atoms_when_clean_eV": 0.79, "largest_move_of_a_slab_atom_Å": 0.2, "wavenumbers_cm-1": "42 53 56 60 62 76 91 96 105 123 139 159 168 169 179 196 197 226 230 232 245 249 258 274 281 290 313 331 372 380 386 414 420 462 483 494 497 518 531 537 699 740 791 817 820 886 888 902 906 908 910 925 931 938 1095 1097 1101 1107 1109 1111 1141 1145 1158 1275 1290 1297 1302 1308 1321 1326 1331 1338 1344 1348 1358 1391 1417 1418 1425 1430 1434 1435 1436 1438 1445 1455 1458 1462 2816 2838 2884 2917 2919 2921 2923 2929 2931 2984 2988 2991 2994 2997 2998 3005 3006 3007 3009 3010 3038 3123 3433", "poses_and_their_eV_above_it_on_the_structures_mesh": [["Ti to 1 N and 4 Ti; O to 1 Ti (×3); N to 1 Ti", 0.0], ["Ti to 1 N and 4 Ti; O to 1 Ti (×3); N to 1 Ti", 0.02], ["Ti to 1 N and 4 Ti; O to 1 Ti (×3); N to 1 Ti", 0.08]], "structure_Å": "Ti1 0.00 0.00 1.98; C2 -2.49 3.16 3.13; H3 -2.65 3.72 4.06; H4 -1.47 3.35 2.77; H5 -3.21 3.53 2.39; C6 -2.70 1.68 3.37; H7 -2.12 1.36 4.26; C8 -4.17 1.30 3.55; H9 -4.29 0.22 3.70; H10 -4.58 1.82 4.43; H11 -4.75 1.61 2.66; O12 -2.15 0.94 2.23; H13 -2.41 -0.03 2.30; C14 1.51 3.82 3.33; H15 1.56 4.36 2.37; H16 0.54 4.04 3.81; H17 2.31 4.20 3.98; C18 1.66 2.32 3.10; H19 2.67 2.11 2.68; C20 1.53 1.56 4.42; H21 0.53 1.73 4.85; H22 2.28 1.90 5.15; H23 1.68 0.48 4.26; O24 0.69 1.86 2.17; C25 -2.79 -3.10 3.34; H26 -3.46 -2.32 3.73; H27 -3.20 -3.47 2.38; H28 -2.79 -3.94 4.05; C29 -1.39 -2.55 3.14; H30 -0.72 -3.35 2.76; C31 -0.81 -2.03 4.46; H32 -0.77 -2.83 5.21; H33 0.21 -1.65 4.31; H34 -1.45 -1.22 4.86; O35 -1.41 -1.50 2.17; N36 1.52 -0.98 2.11; H37 2.27 -1.47 2.60; Ti(s) -2.16 1.24 -0.08; Ti(s) -1.40 -1.77 -0.01; Ti(s) 1.63 -1.03 0.02; Ti(s) 0.84 1.98 0.00; N(s) -0.26 0.10 0.06"}, "run_times": ["a search for a fragment's poses with the learned potential PET-MAD (157 atoms): 1,783 s on 16 vCPUs (AMD EPYC).", "relaxations with a learned potential, and not DFT (157 atoms): 46 s on one shared H100.", "rev-vdW-DF2 relaxation of a slab, 5 runs (120 to 157 atoms): 53 to 2,050 s each on 16 vCPUs (AMD EPYC, Intel Xeon).", "rev-vdW-DF2 single point on a slab, with a search for lower electronic states, 3 runs (120 to 157 atoms): 85 to 949 s each on 16 vCPUs (AMD EPYC, Intel Xeon).", "r²SCAN+rVV10 single point on a slab, with a search for lower electronic states, 2 runs (120 to 157 atoms): 174 to 297 s each on 16 vCPUs (AMD EPYC, Intel Xeon).", "optB88-vdW single point on a slab, with a search for lower electronic states, 2 runs (120 to 157 atoms): 58 to 63 s each on 16 vCPUs (AMD EPYC).", "RPBE single point on a slab, with a search for lower electronic states, 2 runs (120 to 157 atoms): 39 to 45 s each on 16 vCPUs (AMD EPYC, Intel Xeon).", "rev-vdW-DF2 force constants of an adsorbate by finite differences in the DFT code, 7 runs (157 atoms): 731 to 2,588 s each on 16 vCPUs (AMD EPYC, Intel Xeon)."]}